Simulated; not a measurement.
{"formula": "Li3Sc3ZrS8", "space_group": "R-3m", "property": "refractive index and optical absorption", "method": {"name": "r²SCAN by independent particles, moved to HSE06's gap, without excitons, local fields, phonons or spin–orbit coupling", "program": "dft", "known_error": "In our tests on 54 crystals with direct gaps over 1.2 eV, it missed the refractive index measured below the gap by 3% on average, while Abbe numbers were about a quarter too high, and absorption near the edge was often only half the measured."}, "notes": ["The onsets share the error of HSE06's gap. In our tests on 150 semiconductors to which it gave 1 to 4 eV, HSE06 missed the measured gap by 0.3 eV on average, and was up to about 1 eV too narrow in ionic ones.", "The remaining notes are on the crystal's structure and ground state.", "The gap in r²SCAN is typically 20 to 30% too narrow, by our tests."], "values": {"refractive_index_at_long_wavelengths": 2.53, "electronic_permittivity": 6.41, "refractive_index_at_589_nm": 2.76, "refractive_index_at_589_nm_by_polarisation": {"across c": 2.86, "along c": 2.55}, "birefringence_at_long_wavelengths": 0.211, "birefringence_at_589_nm": 0.309, "abbe_number": null, "onset_of_direct_absorption_at_1_per_μm_eV": 2.52, "onset_above_band_gap_eV": 0.3, "onset_of_direct_absorption_at_10_per_μm_eV": 3.24, "direct_absorption_at_589_nm_per_μm": 0, "efficiency_of_an_ideal_solar_cell_0.5_μm_thick_by_direct_absorption_percent": 11.6}, "structure": {"cell": {"a": 7.387, "c": 18.325}, "sites": [["Li", "9d", 0.5, 0, 0.5], ["Sc", "9e", 0.5, 0, 0], ["Zr", "3a", 0, 0, 0], ["S", "6c", 0, 0, 0.2537], ["S", "18h", 0.1656, 0.8344, 0.079]], "relaxed_in": "r²SCAN", "starting_structure": "a calculated one from the Alexandria database"}, "ground_state": {"method": "r²SCAN", "program": "dft", "energy_above_hull_meV_per_atom": 5, "magnetic_order": "none"}, "notes_on_the_results": {"notes": ["Every transition is moved up by 0.58 eV, which makes the least direct gap 2.22 eV, as in HSE06. That is also its band gap.", "The transition across r²SCAN's least direct gap, at Γ, is weak: its Kane energy 2|p|²/m is 0.03 eV, as a mean over polarisations (0.04 across c and 0.00 along c). That is summed over the 2 transitions within about 0.03 eV of the lowest. The first transition at that point whose mean Kane energy is 1 eV or more lies 0.97 eV higher.", "Some polarisation reaches 1 per μm at 2.46 eV, and at 2.88 eV all of them do, a spread of 0.43 eV. By axis, it is first reached at 2.46 eV across c and 2.88 eV along c.", "Up to 9 eV, the mean ε₂, smoothed by 0.1 eV, has peaks of 10 at 3.7 eV and 9.3 at 5.8 eV.", "The mean index rises by 0.2239 from 656 to 486 nm, for an Abbe number of 7.9, which doesn't count, since the crystal absorbs at or near those wavelengths.", "Sunlight (AM1.5G) offers 10.2 mA/cm² above the band gap of 2.22 eV, of which a film 500 nm thick on a mirror, with no reflection at its front, absorbs 6.6. With only the radiative loss of a perfect absorber with that gap, a film's efficiency would be 11.6%."]}, "run_times": {"this_property": ["HSE06 single point with band energies (15 atoms, 3×3×3 k-mesh, bands at 4 k-points): 22 s on 16 vCPUs (Intel Xeon).", "r²SCAN single point with independent-particle optics (15 atoms, 4×4×4 k-mesh, 128 bands, k·p interpolation between the k-points): 24 s on 4 vCPUs (AMD EPYC).", "r²SCAN single point with independent-particle optics (15 atoms, 4×4×4 k-mesh, 1 k-point for the optics, 44 empty bands): 10 s on 4 vCPUs (AMD EPYC).", "Together these used 8.1 vCPU-minutes."]}}